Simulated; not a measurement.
{"formula": "AgBr2", "space_group": "C2/m", "property": "relaxed structure and formation energy", "method": {"name": "r²SCAN+rVV10", "program": "dft", "known_error": "On layered crystals in our tests, it missed measured formation enthalpies by 0.08 eV per atom and volumes by 1.9% on average. Its competing phases and elements may have used any of our builds. Put on one zero, their energies agreed within 0.13 meV per atom in nine of ten, but about one magnetic run in fifty ended in another state."}, "notes": ["The hull is built from a list of measured and predicted phases of these elements, in the same method. Most of those were relaxed by a learned potential and then loosely by DFT, which in a few left the potential's cell as it was.", "In our tests the cohesive energies of 22 transition metals missed by 0.4 eV per atom on average, and a compound carries its elements' errors in proportion.", "The states at the Fermi level are averaged over about 0.1 eV.", "The formation energy is relative to fcc Ag and solid Br₂."], "caution": "Some of these results are doubtful; see the notes after them.", "structure": {"cell": {"a": 7.36, "b": 3.737, "c": 6.892, "beta": 120.53}, "sites": [["Ag", "2a", 0, 0, 0], ["Br", "4i", 0.5017, 0, 0.2634]], "relaxed_in": "r²SCAN+rVV10", "before_relaxation": {"source": "a calculated one, made by putting other elements into a structure from the Materials Project or the Crystallography Open Database and relaxing it with the learned potential PET-OMat", "space_group": "C2/m", "cell": {"a": 8.376, "b": 3.783, "c": 6.916, "beta": 115.76}, "sites": [["Ag", "2a", 0, 0, 0], ["Br", "4i", 0.4854, 0, 0.2509]]}}, "values": {"formation_energy_eV_per_atom": -0.301, "energy_above_hull_meV_per_atom": 8, "cohesive_energy_eV_per_atom": 2.35, "band_gap_eV": 0.0, "states_at_fermi_level_per_eV_per_atom": 0.67, "unenhanced_sommerfeld_coefficient_mJ_per_K2_per_mol_of_atoms": 1.58, "density_g_per_cm3": 5.44, "volume_Å3_per_atom": 27.21, "magnetic_order": "none", "dimensions_of_bonding": 2, "is_polar": false, "nearest_neighbours_Å": {"Ag–Br": 2.6}, "neighbours": {"Ag": "6 Br (4 at 2.60 and 2 at 3.18 Å) [AgBr₆ octahedron, uneven bonds]", "Br": "3 Ag (2 at 2.60 and 1 at 3.18 Å, the nearest two 92° apart)"}, "shortest_distances_of_other_pairs_Å": {"Ag–Ag": 3.74}, "lowest_mixture_of_other_formulas": [{"formula": "Ag3Br4", "space_group": "C2/m", "share_of_atoms": 0.778, "formation_energy_eV_per_atom": -0.397, "structure_is_by_analogy": true}, {"formula": "Br2", "share_of_atoms": 0.222}], "energy_above_that_mixture_meV_per_atom": 8}, "notes_on_the_results": {"notes": ["DFT reaches this structure both by itself and after a learned potential has taken the relaxation's first steps. No distortion of lower symmetry was looked for, except any that an order of spins or orbitals brings, so the crystal may be unstable against one.", "Through its 6 Br, Ag shares edges with 6 Ag.", "The strongest bonds, judged by their lengths, form layers, and the shortest contact between those is Br–Br at 3.27 Å.", "Learned potentials relaxed some other structures of this formula and put them higher, and DFT didn't calculate them, so one may still be lower.", "No lower state came from starting with parallel or opposed spins. The first, coarse run had moments, which died in the relaxation.", "By the formula's charges, there are holes on its Ag or its anions, which r²SCAN+rVV10 may spread too far. So the real crystal may have moments or a gap, as most other salts with such holes do in our calculations."]}, "run_times": {"relaxation_and_ground_state": ["r²SCAN+rVV10 single point, 11 runs: from 7 s (3 atoms, 100 k-points, spin-polarised) to 23 s (6 atoms, 192 k-points, spin-polarised, light settings) on 4 vCPUs, summing to 2.2 min.", "r²SCAN+rVV10 single point, 4 runs (6 atoms, 192 k-points, spin-polarised, light settings): 5 to 9 s each on 16 vCPUs (AMD EPYC), summing to 27 s.", "r²SCAN+rVV10 relaxation (3 atoms, 400 k-points, spin-polarised, 8 steps): 13 s on 16 vCPUs (AMD EPYC).", "r²SCAN+rVV10 relaxation (3 atoms, 400 k-points, spin-polarised, 8 steps): 4 s on one H100 GPU.", "r²SCAN+rVV10 relaxation, 3 runs (3 atoms): from 13 s (192 k-points, 7 steps) to 34 s (2,592 k-points, 6 steps) on 4 vCPUs, summing to 61 s.", "r²SCAN+rVV10 single point with band energies (3 atoms, 576 k-points, bands at 710 k-points): 15 s on 4 vCPUs (Intel Xeon 6975P-C).", "Together these used 24 vCPU-minutes and 4 s of an H100."]}}